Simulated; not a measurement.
{"formula": "Bi2Ga4O9", "space_group": "Pbam", "property": "relaxed structure and ground state", "method": {"name": "revPBE", "program": "dft", "in_general": "The crystal is relaxed with density functional theory in a plane-wave PAW code, using revPBE, a GGA functional, with spin. DFT starts from a learned potential's guess (PET-MAD or PET-OMat) where that lies near the starting structure, and from the starting structure too where the guess goes far. A few collinear magnetic orders are tried wherever a moment survives, and the relaxation keeps the starting symmetry unless such an order lowers it. All this is at 0 K, for perfectly ordered crystals, without zero-point energy, spin–orbit coupling, a Hubbard U or long-range dispersion forces.", "caveats": ["Spin–orbit coupling, which is left out, may narrow this gap. In our tests on 266 insulators with bismuth, pooled over methods from PBE and r²SCAN to hybrids and G₀W₀, it took 0.45 eV off the gap in the median, and up to 1.7."]}, "structure": {"cell": {"a": 8.148, "b": 8.54, "c": 6.043}, "sites": [["Bi", "4g", 0.1833, 0.3221, 0], ["Ga", "4e", 0, 0, 0.2593], ["Ga", "4h", 0.1483, 0.6602, 0.5], ["O", "2d", 0, 0.5, 0.5], ["O", "4g", 0.1483, 0.0631, 0], ["O", "4h", 0.134, 0.0884, 0.5], ["O", "8i", 0.1254, 0.7889, 0.2445]], "relaxed_in": "revPBE", "starting_structure": "a measured one from the Crystallography Open Database", "before_relaxation": {"space_group": "Pbam", "cell": {"a": 7.93, "b": 8.305, "c": 5.898}, "sites": [["Bi", "4g", 0.1744, 0.3284, 0], ["Ga", "4e", 0, 0, 0.2588], ["Ga", "4h", 0.1482, 0.6622, 0.5], ["O", "2d", 0, 0.5, 0.5], ["O", "4g", 0.1471, 0.0722, 0], ["O", "4h", 0.1341, 0.0935, 0.5], ["O", "8i", 0.1305, 0.7922, 0.2432]]}}, "values": {"volume_Å3_per_atom": 14.02, "density_g_per_cm3": 6.64, "formation_energy_eV_per_atom": -1.49, "band_gap_eV": 2.99, "least_direct_gap_eV": 3.03, "magnetic_order": "none"}, "measured": ["Measured at 300 K: a = 7.930 Å, b = 8.305 Å and c = 5.898 Å (Liu et al., Inorganic Chemistry, 2015; COD 4342602). The relaxed volume is 8.2% larger. In the measured cell, the relaxed fractional coordinates put every atom within 0.09 Å of its measured place."], "notes_on_the_results": {"notes": ["Relaxed Bi₂Ga₄O₉: space group Pbam, 30 atoms in the primitive cell, 14.02 Å³ per atom, 6.64 g/cm³", "Neighbours: Bi has 4 O (2 at 2.17, 1 at 2.23 and 1 at 2.47 Å) [BiO₄, all to one side, with angles of 73, 86, 88 and 154°]. Ga1 has 6 O (2 at 1.97, 2 at 2.05 and 2 at 2.07 Å) [GaO₆ octahedron, angles 80 to 98°]. Ga2 has 4 O (1 at 1.83, 1 at 1.88 and 2 at 1.90 Å) [GaO₄ tetrahedron, angles 106 to 112°]. O1 has 2 Ga at 1.83 Å (180° apart). O2 has 2 Ga at 2.05 Å and 2 Bi at 2.23 and 2.47 Å. O3 has 3 Ga (1 at 1.88 and 2 at 1.97 Å). O4 has 2 Ga at 1.90 and 2.07 Å and 1 Bi at 2.17 Å. The shortest Ga–Ga distance is 2.91 Å and Bi–Ga 3.38 Å.", "Formation energy: −1.490 eV per atom, from rhombohedral Bi (space group R-3m), α-Ga (space group Cmce) and O₂ molecules.", "Magnetism: no moments survive from a start with parallel spins.", "Band gap (revPBE): 2.99 eV, indirect, from a point near k = (0.39, 0.08, 0) to the zone-boundary point k = (0, 0, 0.5). The least direct gap is 3.03 eV, at the zone-boundary point k = (0, 0, 0.5). Spin–orbit coupling, which is left out, may narrow this gap. In our tests on 266 insulators with bismuth, pooled over methods from PBE and r²SCAN to hybrids and G₀W₀, it took 0.45 eV off the gap in the median, and up to 1.7. Here k is in the reciprocal axes of the conventional cell."]}, "run_times": {"this_calculation": ["revPBE single point, 2 runs (30 atoms): 14 s (24 k-points, spin-polarised) and 19 s (96 k-points) on 4 vCPUs (AMD EPYC).", "revPBE relaxation (30 atoms, 24 k-points, 8 steps): 24 s on 4 vCPUs (AMD EPYC).", "revPBE single point with band energies (30 atoms, 24 k-points, bands at 36 k-points): 11 s on 16 vCPUs (Intel Xeon).", "revPBE single point with band energies, 2 runs (30 atoms, 24 k-points): 11 s (bands at 8 k-points) and 12 s (bands at 7 k-points) on 4 vCPUs (AMD EPYC).", "Together these used 8.3 vCPU-minutes."]}}